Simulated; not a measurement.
{"series": "Capture at the levels of F_O–Nb_Hf in monoclinic HfO₂", "what_changes": "the charge", "about": "These values are gathered from the members' own records, and the series may have further members that aren't given here. A pair of members is compared in the methods that have both. The methods disagree on it if two put it in opposite orders, each by more than any stated margin, and it's otherwise too close to tell if one is within that margin. Signs are counted likewise. A percentage is null where the mean size is within the margin. Agreement between methods doesn't show that they're right.", "quantities": [{"quantity": "the level above the valence band, in eV", "methods_and_checks": ["DFT, in supercells of 120 to 224 sites, with the screened hybrid HSE06, r²SCAN with 1/ε∞ of exact exchange (DD-r²SCAN), the middle-range hybrid HISS and plain r²SCAN. Each has its own band edges and its own curves, along the line between the two charges' minima. A small v is a vacancy. HSE06's levels passed their lab check, missing 55 measured ones, mostly in Si, Ge and GaN, by 0.13 eV on average (10% of the gap), while HISS's and r²SCAN's failed it. HSE06's differences within a host missed by 0.14 eV, nearly their own mean size, its only three in oxides were about 0.4 eV too shallow, and no gate oxide or silicon nitride was checked."], "members": [{"member": "(+1/0)", "note": "It lies on site 2 of O's 2 kinds (3 Hf at a mean 2.08 Å in the crystal).", "HSE06": 4.1, "DD-r²SCAN": 4.43, "HISS": 4.59, "r²SCAN": 3.35}, {"member": "(0/-1)", "note": "It lies on site 2 of O's 2 kinds (3 Hf at a mean 2.08 Å in the crystal). -1 is never the stable charge. It's outside the gap in r²SCAN.", "HSE06": 5.64, "DD-r²SCAN": 6.25, "HISS": 6.52, "r²SCAN": 4.72}, {"member": "(-2/-3)", "note": "It lies on site 1 of O's 2 kinds (4 Hf at a mean 2.20 Å in the crystal). -2 is never the stable charge. Its own record has further notes. In F_O–Nb_Hf(-2), F has left its site. In F_O–Nb_Hf(-3), F has left its site. It's outside the gap in r²SCAN.", "HSE06": 5.52, "DD-r²SCAN": 6.08, "HISS": 6.35, "r²SCAN": 4.62}], "agreement": {"margin": 0.03, "all methods": {"on_each_member's_sign": {"disagree": 0}, "on_each_pair's_order": {"disagree": 0}}, "DD-r²SCAN against HSE06": {"on_each_member's_sign": {"disagree": 0}, "on_each_pair's_order": {"disagree": 0}, "mean_difference": 0.5, "mean_absolute_difference_as_percent_of_the_mean_size": 9.8, "mean_absolute_difference_in_changes_between_members_as_percent_of_their_mean_size": 18.2}, "HISS against HSE06": {"on_each_member's_sign": {"disagree": 0}, "on_each_pair's_order": {"disagree": 0}, "mean_difference": 0.733, "mean_absolute_difference_as_percent_of_the_mean_size": 14.4, "mean_absolute_difference_in_changes_between_members_as_percent_of_their_mean_size": 25.3}, "r²SCAN against HSE06": {"on_each_member's_sign": {"disagree": 0}, "on_each_pair's_order": {"disagree": 0}, "mean_difference": -0.857, "mean_absolute_difference_as_percent_of_the_mean_size": 16.8, "mean_absolute_difference_in_changes_between_members_as_percent_of_their_mean_size": 11.0}}}, {"quantity": "the mean of the two charges' relaxation energies, in eV", "methods_and_checks": ["DFT, in supercells of 120 to 224 sites, with the screened hybrid HSE06, r²SCAN with 1/ε∞ of exact exchange (DD-r²SCAN), the middle-range hybrid HISS and plain r²SCAN. Each has its own band edges and its own curves, along the line between the two charges' minima. A small v is a vacancy. These missed their lab check: 20 in HSE06, mostly in GaN, were too large by 0.17 eV on average (53% of their mean), as an offset and not a factor, though changes within a host were good to 28%."], "members": [{"member": "(+1/0)", "note": "It lies on site 2 of O's 2 kinds (3 Hf at a mean 2.08 Å in the crystal).", "HSE06": 0.95, "DD-r²SCAN": 0.99, "HISS": 1.04, "r²SCAN": 0.86}, {"member": "(0/-1)", "note": "It lies on site 2 of O's 2 kinds (3 Hf at a mean 2.08 Å in the crystal). -1 is never the stable charge. HSE06's, DD-r²SCAN's, HISS's and r²SCAN's rest on an extended curve.", "HSE06": 0.89, "DD-r²SCAN": 0.95, "HISS": 0.98}, {"member": "(-2/-3)", "note": "It lies on site 1 of O's 2 kinds (4 Hf at a mean 2.20 Å in the crystal). -2 is never the stable charge. Its own record has further notes. In F_O–Nb_Hf(-2), F has left its site. In F_O–Nb_Hf(-3), F has left its site. r²SCAN's rests on an extended curve.", "HSE06": 0.79, "DD-r²SCAN": 0.83, "HISS": 0.85, "r²SCAN": 0.71}]}, {"quantity": "the classical barrier to capturing an electron, in eV, where the level is in the gap and the curves give one under 2.5", "methods_and_checks": ["DFT, in supercells of 120 to 224 sites, with the screened hybrid HSE06, r²SCAN with 1/ε∞ of exact exchange (DD-r²SCAN), the middle-range hybrid HISS and plain r²SCAN. Each has its own band edges and its own curves, along the line between the two charges' minima. A small v is a vacancy. These missed their lab check: half of 16 in HSE06 were 0.12 to 2.3 eV where the measured activation energy is under 0.09, so a high one doesn't show that the real capture is slow."], "members": [{"member": "(+1/0)", "note": "It lies on site 2 of O's 2 kinds (3 Hf at a mean 2.08 Å in the crystal). DD-r²SCAN's and r²SCAN's rest on an extended curve.", "r²SCAN": 0.05}, {"member": "(0/-1)", "note": "It lies on site 2 of O's 2 kinds (3 Hf at a mean 2.08 Å in the crystal). -1 is never the stable charge. HSE06's, DD-r²SCAN's and HISS's rest on an extended curve.", "DD-r²SCAN": 0.09}, {"member": "(-2/-3)", "note": "It lies on site 1 of O's 2 kinds (4 Hf at a mean 2.20 Å in the crystal). -2 is never the stable charge. Its own record has further notes. In F_O–Nb_Hf(-2), F has left its site. In F_O–Nb_Hf(-3), F has left its site.", "DD-r²SCAN": 0.03}]}]}